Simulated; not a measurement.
{"conductor": "CuAl2 (θ phase)", "boundary": "(101)[010] symmetric tilt boundary", "disorientation_deg": 77, "guest": "W in place of Al", "series": ["The resistance that guests add to the (101)[010] symmetric tilt boundary of CuAl2 (θ phase)", "The resistance that W adds to conductors' grain boundaries"], "method": "Landauer transmission at zero bias between two semi-infinite perfect crystals, from plane-wave PAW DFT in our DFT code, in r²SCAN, PBEsol and LAK (the meta-GGA of Lebeda, Aschebrock and Kümmel), all on one structure. The junction's potential comes from a slab of 81 atoms, with about 15 Å or more of each crystal, k-points that span 38 Å or more, a Gaussian smearing of 0.1 eV and no search for lower electronic states. Each crystal's potential comes from a bulk run of its own. The plane waves fade out smoothly around 450 eV in r²SCAN, 360 eV in PBEsol and 570 eV in LAK. The conductance per area, G, is averaged over the electrons' energies at 300 K, with the atoms at rest, and is summed over 1,452 inequivalent k-points in r²SCAN, which the program refined. With G₁ and G₂ the perfect crystals' ballistic conductances, the specific resistance is 1/G − (1/G₁ + 1/G₂)/2, a formula that takes the arriving electrons' directions to be randomised. 1 fΩ m² is 10⁻¹⁵ Ω m². Those sizes and methods are of the cell with 4.34 guests per nm². The clean boundary has the same cutoffs, in its own repeat.", "structure_found_by": "The clean boundary is flat, ordered and at 0 K. 2,770 trials on interatomic potentials, ranked by the learned potential PET-MAD, proposed its forms, at the crystal's own composition. r²SCAN relaxed the best in a periodic bicrystal, whose boundaries are about 13 Å apart, and this is the lowest that ended soundly, or the simplest that ties with it. It was then set between two perfect crystals at r²SCAN's lattice, which were held at the offset of that bicrystal's grains, and r²SCAN relaxed the 21 Å between them again, in a slab with about 7 Å or more of each. At 1.08 guests per nm², a learned potential proposed the guest's sites, r²SCAN relaxed 5 of them, and the lowest sound one was taken. Each denser cell starts from that site in a smaller repeat, with no new search, so it needn't be the lowest form at its coverage, and whether it would form wasn't calculated. Every cell was relaxed as a bicrystal with guests at one of its two boundaries, whose grains could part and slide, and then between perfect crystals as the clean one was. The guests are an ordered array, and not a random one. The dilute guest had no moment over 0.1 μB, so no cell has spin.", "tests": "On 15 ordered grain boundaries in 11 conductors, 25 Å of each crystal in the slab changed the resistance by at most 0.5%. Relaxing a region about 10 Å thicker around each of those boundaries changed its resistance by at most 2%. As a second code, SIESTA with TBtrans repeated 200 of our smaller ordered boundaries in PBEsol, on the same structures and by the same formula. Of those, 95 had a guest, and 183 were drawn at random. It gave no result on 2 more. Our DFT code's whole resistance differed from SIESTA's by a median 1.3%, and by at most 20%. In seven null tests, in which the guest was the host's own atom in a shaken supercell, the resistance came within 1.5% of the clean boundary's, and our margin for a real change is twice that. Without the refined run, what the guests add in the main method moved by a median 0.2% of the clean boundary's resistance, and by at most 3%, in 51 cells of 19 cases. A null test at copper's coherent twin was then 3.6% off, so without that run the margin is 7% at a boundary that reflects under a tenth.", "lab_check": "We found no usable measurement of what a known amount of an impurity adds to a boundary's resistance. On elemental metals' clean boundaries this method missed its lab check, as in earlier studies, since real polycrystals resisted up to several times as much.", "the_dilute_site": {"about": "In r²SCAN, PBEsol and RPBE, on r²SCAN's structures, scaled to each method's lattice, at a fixed length and at 0 K. A negative energy favours the boundary over the guest's lowest such site in the bulk. In 20 tests, twice the area moved such an energy by about 0.04 eV on average (3 to 6% of the mean size), and by 0.2 eV at most. The lab check above isn't of these energies.", "sort": "in place of Al", "distance_from_the_boundary's_plane_A": 1.42, "segregation_energy_eV": {"r²SCAN": -0.19, "PBEsol": -0.14, "RPBE": -0.19}}, "by_coverage": [{"guests_per_nm2": 1.08, "guests'_spacing_along_their_rows_and_between_those_A": [9.8, 9.5], "doubts": ["Some of these results are doubtful; see the notes after them."], "results": {"r²SCAN": {"specific_resistance_fOhm_m2": 0.857, "conductance_per_fOhm_m2": 0.5319, "perfect_crystal's_ballistic_conductance_per_fOhm_m2": 0.977, "percent_of_channels_reflected": 45.6, "program's_estimate_of_the_k_sum's_error_in_the_conductance_percent": 0.8}, "PBEsol": {"specific_resistance_fOhm_m2": 0.803, "conductance_per_fOhm_m2": 0.5583, "perfect_crystal's_ballistic_conductance_per_fOhm_m2": 1.01, "percent_of_channels_reflected": 44.8, "program's_estimate_of_the_k_sum's_error_in_the_conductance_percent": 0.8}, "LAK": {"specific_resistance_fOhm_m2": 0.874, "conductance_per_fOhm_m2": 0.5211, "perfect_crystal's_ballistic_conductance_per_fOhm_m2": 0.957, "percent_of_channels_reflected": 45.5, "program's_estimate_of_the_k_sum's_error_in_the_conductance_percent": 0.8}}, "clean_boundary's_specific_resistance_fOhm_m2": {"r²SCAN": 0.669, "PBEsol": 0.637, "LAK": 0.677}, "added_resistance_fOhm_m2": {"r²SCAN": 0.188, "PBEsol": 0.166, "LAK": 0.197}, "added_as_percent_of_the_clean": {"r²SCAN": 28, "PBEsol": 26, "LAK": 29}, "agreement": "All 3 methods with a value have it raise the resistance, by 26% to 29%.", "in_r²SCAN": {"guest's_neighbours_within_1.25_times_its_shortest_bonds_A": {"Al": [2.62, 2.72, 2.75, 2.77, 2.83, 2.91, 2.95, 2.96, 3.08], "Cu": [2.78, 2.86, 2.89, 2.89]}, "widening_over_the_clean_boundary_A": -0.01, "grains'_slide_from_the_start_A": 0.06, "largest_change_in_a_distance_under_3.5_A_from_the_start_A": 0.04, "guest's_Bader_charge_e": "left out, as the program doubted its basins"}, "notes_on_the_results": {"doubts": ["In r²SCAN and PBEsol and LAK this cell or the clean one lacks the second, refined self-consistent run, so their difference is less sure."]}}, {"guests_per_nm2": 4.34, "guests'_spacing_along_their_rows_and_between_those_A": [4.9, 4.7], "doubts": ["Some of these results are doubtful; see the notes after them."], "results": {"r²SCAN": {"specific_resistance_fOhm_m2": 1.76, "conductance_per_fOhm_m2": 0.359, "perfect_crystal's_ballistic_conductance_per_fOhm_m2": 0.977, "percent_of_channels_reflected": 63.3, "program's_estimate_of_the_k_sum's_error_in_the_conductance_percent": 0.8}, "PBEsol": {"specific_resistance_fOhm_m2": 1.7, "conductance_per_fOhm_m2": 0.3718, "perfect_crystal's_ballistic_conductance_per_fOhm_m2": 1.01, "percent_of_channels_reflected": 63.3, "program's_estimate_of_the_k_sum's_error_in_the_conductance_percent": 0.8}, "LAK": {"specific_resistance_fOhm_m2": 1.78, "conductance_per_fOhm_m2": 0.3533, "perfect_crystal's_ballistic_conductance_per_fOhm_m2": 0.956, "percent_of_channels_reflected": 63.1, "program's_estimate_of_the_k_sum's_error_in_the_conductance_percent": 0.8}}, "clean_boundary's_specific_resistance_fOhm_m2": {"r²SCAN": 0.669, "PBEsol": 0.637, "LAK": 0.677}, "added_resistance_fOhm_m2": {"r²SCAN": 1.09, "PBEsol": 1.06, "LAK": 1.11}, "added_as_percent_of_the_clean": {"r²SCAN": 164, "PBEsol": 167, "LAK": 164}, "agreement": "All 3 methods with a value have it raise the resistance, by 164% to 167%.", "in_r²SCAN": {"guest's_neighbours_within_1.25_times_its_shortest_bonds_A": {"Al": [2.6, 2.73, 2.75, 2.8, 2.81, 2.83, 2.9, 2.99, 3.0], "Cu": [2.83, 2.86, 2.87, 2.88]}, "widening_over_the_clean_boundary_A": -0.08, "grains'_slide_from_the_start_A": 0.34, "largest_change_in_a_distance_under_3.5_A_from_the_start_A": 0.43, "guest's_Bader_charge_e": "left out, as the program doubted its basins"}, "notes_on_the_results": {"doubts": ["In r²SCAN and PBEsol and LAK this cell or the clean one lacks the second, refined self-consistent run, so their difference is less sure."]}}], "the_boundary": {"about": "In r²SCAN, for the clean boundary in the periodic bicrystal. A bond joins unlike atoms within 3.2 Å. An atom is disturbed if its neighbours lie, as a root mean square, over a tenth of the shortest bond from their places in either grain. So small an energy is sensitive to the k-points. ", "lattice_constants_A": [6.001, 6.001, 4.8], "energy_J_m2": 0.232, "excess_volume_A3_per_A2": 0.16, "repeat's_area_A2": 23.1, "the_boundary's_plane_is": "a mirror", "disturbed_atoms_per_nm2": 13.0, "net_bonds_missing_per_nm2": 0.0, "shortest_distances_A": {"bicrystal": {"Al–Al": 2.66, "Al–Cu": 2.4, "Cu–Cu": 2.41}, "bulk": {"Al–Al": 2.7, "Al–Cu": 2.56, "Cu–Cu": 2.4}}}, "structure_at_4.34_guests_per_nm2": {"guest's_place_among_the_atoms_between_counted_from_0": 14, "repeat_in_the_plane_A": [[3.0007, 3.8423, 0.0], [-3.0007, 3.8423, 0.0]], "lower_crystal": {"fills_the_heights_below_A": 2.901, "vectors_A": [[3.0007, 3.8423, 0.0], [-3.0007, 3.8423, 0.0], [0.0, 2.9978, 3.7484]], "atoms_A": [["Cu", 3.003, 5.442, 3.838], ["Cu", 3.003, 6.941, 5.713], ["Al", 6.96, 3.947, 3.498], ["Al", 2.048, 4.595, 6.053], ["Al", 3.959, 3.096, 4.179], ["Al", 5.048, 5.446, 5.372]]}, "atoms_between_A": [["Al", 0.966, 3.941, 3.49], ["Cu", 0.01, 1.596, 3.835], ["Al", -2.027, 3.102, 4.174], ["Al", -0.938, 5.441, 5.358], ["Cu", 0.022, 3.085, 5.707], ["Al", 2.067, 4.579, 6.062], ["Al", -2.027, 3.078, 7.248], ["Cu", 0.0, 4.591, 7.555], ["Al", 0.916, 2.207, 7.924], ["Al", 1.9, 4.582, 9.301], ["Cu", -0.029, 6.096, 9.423], ["Al", -0.97, 3.726, 9.77], ["Al", 0.89, 2.199, 10.911], ["Cu", 0.02, 7.556, 11.296], ["W", 0.418, 4.787, 11.895], ["Al", -1.3, 3.249, 13.094], ["Al", 1.851, 2.74, 13.227], ["Cu", -0.115, 1.176, 13.339], ["Al", 0.715, 4.861, 14.679], ["Cu", -0.05, 7.307, 15.246], ["Al", 0.845, 1.923, 15.603], ["Al", -1.046, 3.404, 16.728], ["Cu", -0.071, 5.727, 17.017], ["Al", 1.933, 4.248, 17.381], ["Al", 0.877, 1.911, 18.566], ["Cu", -0.093, 4.26, 18.913], ["Al", -2.124, 2.746, 19.248], ["Al", 1.964, 4.253, 20.422], ["Cu", -0.079, 2.763, 20.771], ["Al", -1.03, 5.115, 21.117], ["Al", -2.131, 2.774, 22.293], ["Cu", -0.089, 1.273, 22.637], ["Al", 0.867, 3.616, 22.985]], "upper_crystal": {"fills_the_heights_above_A": 23.57, "vectors_A": [[-3.0007, -3.8423, 0.0], [3.0007, -3.8423, 0.0], [0.0, -2.9978, 3.7484]], "atoms_A": [["Cu", 5.91, 2.777, 20.759], ["Cu", 5.91, 1.278, 22.633], ["Al", 1.953, 4.272, 20.418], ["Al", 6.865, 3.624, 22.973], ["Al", 4.954, 5.123, 21.099], ["Al", 3.865, 2.774, 22.293]]}}, "run_times": ["r²SCAN relaxation between two leads, in our DFT code (57 atoms): 10 s on one H200.", "r²SCAN relaxation of a bicrystal and its third vector, in our DFT code (168 atoms): 67 s on 32 vCPUs (AMD EPYC).", "r²SCAN relaxation of a bicrystal and its third vector, in our DFT code (168 atoms): 11 s on one H200.", "r²SCAN relaxation between two leads, in our DFT code, 2 runs (57 to 228 atoms): 72 to 298 s each on 32 vCPUs (AMD EPYC, Intel Xeon).", "r²SCAN transmission in our DFT code, 2 runs (81 to 324 atoms): 68 to 320 s each on one H100.", "PBEsol transmission in our DFT code, 2 runs (81 to 324 atoms): 58 to 262 s each on one H100.", "LAK transmission in our DFT code, 2 runs (81 to 324 atoms): 95 to 469 s each on one H100.", "r²SCAN transmission in our DFT code (81 atoms): 820 s on 32 vCPUs (Intel Xeon).", "PBEsol transmission in our DFT code (81 atoms): 2,052 s on 32 vCPUs (Intel Xeon).", "LAK transmission in our DFT code (81 atoms): 1,171 s on 32 vCPUs (AMD EPYC).", "r²SCAN relaxation of a bicrystal and its third vector, in our DFT code, 2 runs (42 atoms): 17 to 39 s each on 16 vCPUs (AMD EPYC)."]}